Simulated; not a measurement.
{"property": "how strain changes a hop's barrier", "host": "zinc-blende BN", "formula": "BN", "defect": "an interstitial Fe", "symbol": "Fe_i", "method": "Plane-wave PAW DFT, in a supercell of 256 sites with one k-point away from Γ, Gaussian smearing of 0.01 eV and no symmetry, at 0 K and without vibrations, dispersion or spin–orbit coupling. The starts are the lowest form and the highest saddle of the lowest path for long-range travel that a search with elastic bands had found in r²SCAN, without strain and with an older build. r²SCAN relaxed the atoms to 0.005 eV/Å without strain, and to 0.01 at each strain of the series. The saddle, to twice those forces, came from a minimum-mode search that tested its curvature and order once but not its ends, and was mostly followed by relaxations across that mode and our own Newton steps along it. HSE06 and PBEsol each moved the atoms again, without strain. Each method has its own lattice and elastic constants, and its cutoff's middle is 570 eV in r²SCAN, 510 eV in HSE06 and 510 eV in PBEsol. Each relaxed cell was searched for lower electronic states, with an open shell's net spin held. A strained one starts from the unstrained structure and magnetic order, so another form may come lower under strain. Dipoles come from the stress less the perfect supercell's, averaged over the defect's own symmetry.", "known_error": "This kind missed its check against measurements. The main methods missed five measured migration volumes, all small, by 93% of their mean size on average. Only one was in a host with a gap, germanium, where r²SCAN has the right sign but over twice the size. No saddle's anisotropy was checked. A migration volume can depend on the supercell's size, mostly in oxides and Ge. In r²SCAN a larger supercell changed 13 of 77 migration volumes by over 10% and 0.5 Å³, with a median of 19% among those. Ten of them were among the 32 in oxides, and two among the five in Ge.", "definitions": "Strain and stress are positive in tension. The conventional cell's a lies along x and its b in the plane of x and y, and tensors are listed as xx, yy, zz, yz, xz and xy. The elastic dipole is minus the formation energy's slope in the strain, with the atoms' chemical potentials fixed. The relaxation volume is that energy's slope in the pressure, where 1 Å³ is 6.24 meV/GPa. It's the crystal's change of volume at a fixed number of sites. An atom's listed neighbours are only its nearest, and may leave out bonds that are over about a tenth longer. The barrier is the saddle's energy over the lowest form's, which needn't lie beside it, and leaves out the defect's formation. The migration dipole is the saddle's less the mean over the lowest form's orientations, and a positive migration volume means that pressure raises the barrier. Under biaxial strain the crystal is a film on the named plane with a free face, and under uniaxial stress a bar along the named direction with free sides, both by linear elasticity. Slopes are for the printed orientation under each equivalent plane or direction. The series takes at each sign the one that lowers the energy most, as if the defect could turn, and does so for the form and the saddle separately, so it gives the easiest copy of this hop, which needn't be enough for long-range travel. The barrier's slopes hold only while a strain splits the lowest form's orientations by less than kT.", "notes": ["Another form lay within 0.15 eV of the lowest, and could fall below it under strain.", "This charge needn't be the stable one at a given Fermi level."], "host_crystal": {"space_group": "F-43m", "a_b_c_Å": {"r²SCAN": [3.61, 3.61, 3.61], "HSE06": [3.596, 3.596, 3.596], "PBEsol": [3.606, 3.606, 3.606]}, "volume_per_atom_Å3": {"r²SCAN": 5.88, "HSE06": 5.81, "PBEsol": 5.86}, "bulk_modulus_GPa": {"r²SCAN": 390, "HSE06": 404, "PBEsol": 386}, "elastic_constants_in_r²SCAN_GPa": {"C11": 823, "C12": 174, "C44": 467}, "band_gap_eV": {"r²SCAN": 5.0, "HSE06": 5.8, "PBEsol": 4.29}, "gap_under_pressure_meV_per_GPa": {"r²SCAN": 3.3, "HSE06": 3.3, "PBEsol": 2.7}}, "lowest_form": {"charge": 0, "net_spin_μB": 2, "structure_in_r²SCAN": {"point_group_within_0.04_Å": "3", "in_words": "One Fe lies between the sites, with 4 B at 1.78 to 1.87 Å and 6 N at 1.91 to 2.06 Å. The host's other largest moves are B by 0.37 Å, B by 0.37 Å and B by 0.37 Å. The largest moments, in μB, are 1.64 on Fe.", "nearest_atoms_Å": ["Fe 0.00 0.00 0.00", "B -0.68 -1.04 -1.27", "B 1.27 -0.68 1.04", "B -1.04 1.27 0.68", "B 1.08 1.08 -1.08", "N 0.29 0.06 1.89", "N 0.06 -1.89 -0.29", "N -1.89 0.29 -0.06", "N 0.15 0.09 -2.05", "N 2.05 0.15 -0.09", "N 0.09 2.05 -0.15"]}, "Bader_charges_and_volumes_in_r²SCAN": "Fe +0.41 e and 7.1 Å³; the perfect host's B +2.26 e and 1.5 Å³; the perfect host's N -2.26 e and 10.3 Å³", "elastic_dipole_eV": {"r²SCAN": [40.5, 40.5, 40.5, 7.6, 7.6, -7.6], "HSE06": [40.6, 40.6, 40.6, 7.4, 7.4, -7.4], "PBEsol": [38.5, 38.5, 38.5, 7.2, 7.2, -7.2]}, "relaxation_volume_Å3": {"r²SCAN": 16.6, "HSE06": 16.1, "PBEsol": 16.0}}, "saddle": {"charge": 0, "net_spin_μB": 2, "structure_in_r²SCAN": {"point_group_within_0.04_Å": "1", "in_words": "One Fe lies between the sites, with 3 B at 1.76 to 1.89 Å, 3 N at 1.78 to 1.86 Å and 1 B at 2.26 Å. One B has 3 N at 1.44 to 1.59 Å and 1 Fe at 1.76 Å, and lies 0.49 Å from a site of B, which in the perfect crystal has 4 neighbours at a mean 1.56 Å. The host's other largest moves are N by 0.44 Å, B by 0.41 Å, B by 0.35 Å and N by 0.35 Å. The largest moments, in μB, are 1.73 on Fe.", "nearest_atoms_Å": ["B -0.20 -0.38 -0.77", "Fe 0.20 0.38 0.77", "N -1.29 -1.00 -1.47", "N 0.53 -1.27 0.17", "N 0.60 0.84 -1.42", "B 1.74 0.11 1.64", "N -1.45 1.13 0.53", "N 0.75 0.88 2.47", "B -0.53 2.05 1.25", "B 1.47 1.80 -0.45"]}, "Bader_charges_and_volumes_in_r²SCAN": "Fe +0.56 e and 7.3 Å³; B +1.92 e and 2.2 Å³", "elastic_dipole_eV": {"r²SCAN": [38.9, 48.1, 42.3, 17.5, 10.4, -10.3], "HSE06": [39.1, 48.4, 42.5, 18.1, 10.0, -9.9], "PBEsol": [36.9, 45.8, 40.7, 16.2, 10.5, -10.2]}, "relaxation_volume_Å3": {"r²SCAN": 17.7, "HSE06": 17.2, "PBEsol": 17.1}}, "hop": {"largest_moves_between_its_ends": "Fe by (-1.0, -0.5, 0.6) Å", "barrier_eV": {"r²SCAN": 1.22, "HSE06": 1.05, "PBEsol": 1.14}, "migration_dipole_eV": {"r²SCAN": [-1.6, 7.6, 1.8, 17.5, 10.4, -10.3], "HSE06": [-1.6, 7.8, 1.8, 18.1, 10.0, -9.9], "PBEsol": [-1.6, 7.3, 2.2, 16.2, 10.5, -10.2]}, "migration_volume_Å3": {"r²SCAN": 1.1, "HSE06": 1.1, "PBEsol": 1.1}, "slopes_of_the_barrier": {"meV_per_%_of_biaxial_strain": {"(0 0 1)": {"r²SCAN": -53, "HSE06": -54, "PBEsol": -46}, "(0 1 0)": {"r²SCAN": 31, "HSE06": 32, "PBEsol": 28}, "(1 0 0)": {"r²SCAN": -101, "HSE06": -103, "PBEsol": -102}}, "meV_per_%_of_strain_under_uniaxial_stress": {"[1 1 0]": {"r²SCAN": 75, "HSE06": 71, "PBEsol": 77}, "[1 -1 0]": {"r²SCAN": -128, "HSE06": -125, "PBEsol": -124}, "[1 0 -1]": {"r²SCAN": 119, "HSE06": 115, "PBEsol": 118}, "[0 1 1]": {"r²SCAN": -225, "HSE06": -231, "PBEsol": -212}, "[0 1 -1]": {"r²SCAN": 124, "HSE06": 127, "PBEsol": 109}, "[1 0 1]": {"r²SCAN": -88, "HSE06": -83, "PBEsol": -90}}}, "classical_rates_with_an_assumed_prefactor_of_1e13_per_s": {"at_400_°C": {"log10_of_hops_per_s": {"r²SCAN": 3.9, "HSE06": 5.1, "PBEsol": 4.5}, "factor_at_1_GPa_of_pressure": {"r²SCAN": 0.89, "HSE06": 0.89, "PBEsol": 0.89}, "range_of_the_methods_in_decades": 1.2}}}, "agreement_of_the_methods": "Each of the defect's volumes and slopes has 3 methods. Of the 12 that aren't close to zero, they agree on every sign, and their range is a median 6% of the largest size.", "series_in_r²SCAN": {"hydrostatic_pressure": {"volume_change_%": [-1.5, 0.0, 1.5], "pressure_GPa": [6.04, 0.0, -5.69], "lowest_form": {"change_in_formation_energy_meV": [615, 0, -599], "mean_distance_from_Fe_to_its_4_nearest_B_Å": [1.795, 1.805, 1.815]}, "saddle": {"change_in_formation_energy_meV": [655, 0, -638], "mean_distance_from_Fe_to_its_3_nearest_B_Å": [1.804, 1.812, 1.821]}, "barrier_eV": [1.258, 1.219, 1.18]}, "biaxial_strain_on_(0 0 1)_unless_another_is_named": {"strain_%": [-2.0, -1.0, 0.0, 1.0, 2.0], "stress_GPa": [-19.91, -9.59, 0.0, 8.9, 17.17], "volume_change_per_unit_strain": 1.58, "lowest_form": {"change_in_formation_energy_meV": [1304, 645, 0, -632, -1253], "mean_distance_from_Fe_to_its_4_nearest_B_Å": [1.785, 1.794, 1.805, 1.815, 1.826]}, "saddle": {"plane": ["(0 1 0)", "(0 1 0)", null, "(1 0 0)", "(1 0 0)"], "change_in_formation_energy_meV": [1224, 609, 0, -735, -1459], "mean_distance_from_Fe_to_its_3_nearest_B_Å": [1.797, 1.804, 1.812, 1.822, 1.832]}, "barrier_eV": [1.139, 1.183, 1.219, 1.117, 1.013]}, "uniaxial_stress_along_[1 1 0]_unless_another_is_named": {"strain_%": [-1.0, 0.0, 1.0], "stress_GPa": [-9.6, 0.0, 8.99], "volume_change_per_unit_strain": 0.79, "lowest_form": {"direction": ["[1 1 0]", null, "[1 -1 0]"], "change_in_formation_energy_meV": [234, 0, -412], "mean_distance_from_Fe_to_its_4_nearest_B_Å": [1.801, 1.805, 1.811]}, "saddle": {"direction": ["[0 1 -1]", null, "[0 1 1]"], "change_in_formation_energy_meV": [180, 0, -559], "mean_distance_from_Fe_to_its_3_nearest_B_Å": [1.81, 1.812, 1.82]}, "barrier_eV": [1.165, 1.219, 1.072]}}, "run_times": ["r²SCAN relaxation and search for lower states of the perfect supercell, in the DFT code (256 atoms): 100 s on 8 vCPUs (AMD EPYC).", "r²SCAN relaxation and search for lower states, in the DFT code (257 atoms): 632 s on 8 vCPUs (Intel Xeon).", "r²SCAN relaxations and searches for lower states under strain of the perfect supercell, in the DFT code, 8 runs (256 atoms): 153 to 431 s each on 8 vCPUs (AMD EPYC).", "r²SCAN relaxations and searches for lower states under strain, in the DFT code (257 atoms): 1,565 s on 8 vCPUs (AMD EPYC).", "r²SCAN saddle search and search for lower states, in the DFT code (257 atoms): 5,665 s on 8 vCPUs (Intel Xeon).", "r²SCAN saddle searches and searches for lower states under strain, in the DFT code (257 atoms): 8,614 s on 8 vCPUs (Intel Xeon).", "HSE06 relaxation and search for lower states of the perfect supercell, in the DFT code (256 atoms): 29 s on one H200.", "HSE06 relaxation and search for lower states, in the DFT code (257 atoms): 30 s on one H100.", "HSE06 saddle search and search for lower states, in the DFT code (257 atoms): 67 s on one H100.", "PBEsol relaxation and search for lower states of the perfect supercell, in the DFT code (256 atoms): 63 s on 8 vCPUs (AMD EPYC).", "PBEsol relaxation and search for lower states, in the DFT code (257 atoms): 170 s on 8 vCPUs (AMD EPYC 9755).", "PBEsol saddle search and search for lower states, in the DFT code (257 atoms): 238 s on 8 vCPUs (AMD EPYC 9755)."]}